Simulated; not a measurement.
{"formula": "CeCrP2N6", "space_group": "C2/c", "property": "plasma frequency and Fermi velocity", "method": {"name": "r²SCAN", "program": "The DFT code and BoltzTraP2 26.3.1", "known_error": "In our tests on 28 metals, its plasma frequencies missed the measured ones by 13% in the median and were mostly too high, most of all in the magnets Fe and FeSn, at 1.7 and 2.6 times the measured."}, "notes": ["BoltzTraP2 interpolated the bands from 2036 irreducible k-points. The sums over the Fermi surface are at 300 K, without spin–orbit coupling. The plasma frequency is Drude's, unscreened. All electrons are taken to have one mean free path λ, which isn't calculated. Correlations that make electrons heavier are left out.", "These are the figures of the magnetic order that is given, and can change much with that order.", "Where Ce's 4f states lie at the Fermi level, their correlation can make the real velocity and plasma frequency far lower.", "The remaining notes are on the crystal's structure and ground state.", "r²SCAN leaves the 4f electron of trivalent Ce at the Fermi level, which can make an insulator a metal. A partly filled 4f shell has several states in r²SCAN, and a calculation can end in one that is up to 0.1 eV per atom above the lowest.", "r²SCAN can give a metal moments that are too large, or that the real one lacks, and can choose the wrong order."], "caution": "Some of these results are doubtful; see the notes after them.", "values": {"plasma_frequency_eV": 0.74, "rms_fermi_velocity_1e5_m_per_s": 1.09, "resistivity_times_mean_free_path_1e-16_ohm_m2": 105, "lowest_plasma_frequency_eV": 0.6, "highest_plasma_frequency_eV": 0.95, "resistivity_times_mean_free_path_along_best_axis_1e-16_ohm_m2": 69.2, "resistivity_times_mean_free_path_along_worst_axis_1e-16_ohm_m2": 156, "spin_polarisation_of_current_percent": 100}, "structure": {"cell": {"a": 9.586, "b": 8.792, "c": 5.245, "beta": 106.21}, "sites": [["Ce", "4e", 0, 0.1956, 0.25], ["Cr", "4e", 0, 0.5938, 0.25], ["P", "8f", 0.2116, 0.0897, 0.7784], ["N", "8f", 0.1115, 0.4205, 0.131], ["N", "8f", 0.1376, 0.2521, 0.6862], ["N", "8f", 0.1469, 0.0183, 0.011]], "relaxed_in": "r²SCAN", "starting_structure": "a calculated one from the Alexandria database"}, "ground_state": {"method": "r²SCAN", "program": "dft", "energy_above_hull_meV_per_atom": 79, "magnetic_order": "ferromagnetic"}, "notes_on_the_results": {"notes": ["The plasma frequency is 0.95 eV normal to the ab plane, 0.64 along a and 0.60 along b, with a root mean square of 0.74.", "The resistivity times λ is 69.2 × 10⁻¹⁶ Ω m² at 2° from the normal to the ab plane, 129 at 2° from a and 156 along b, with a harmonic mean of 105.", "The mean plasma frequency is 0.74 eV for the majority spin and 0.00 eV for the minority spin, which add in squares. In these sums the two spins have 0.19 and 0.00 states per eV and atom. With one relaxation time, the current's spin polarisation is 100%, in favour of the majority spin.", "In this method it has few carriers, whose number rests on a slight overlap of the bands, so these figures are only rough."]}, "run_times": {"this_property": ["r²SCAN single point with band energies, 11 runs (20 atoms, 448 k-points, spin-polarised): from 32 s (bands at 368 k-points) to 1.8 min (bands at 509 k-points) on 16 vCPUs, summing to 12 min.", "BoltzTraP2, band interpolation and Boltzmann transport, 4 runs (20 atoms, 7 bands): from 4 s (100 irreducible k-points) to 23 s (2,036 irreducible k-points) on 4 vCPUs (AMD EPYC), summing to 36 s.", "Together these used 3.3 vCPU-hours."]}}